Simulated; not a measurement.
{"formula": "Ba2FeNbO6", "space_group": "Fm-3m", "property": "band gap and magnetic moments under pressure", "method": {"name": "r²SCAN+U (U = 2.5 eV on Fe), from cells of slightly less and more volume with the shape and atoms relaxed, at 0 K", "program": "dft", "known_error": "In our tests of r²SCAN on nine mostly stiff crystals without moments, the gap's dE/d ln V was on average 1.0 eV from the measured one and its dE/dP 7 meV per GPa, though a soft crystal's error per GPa can be many times that, and those tests say nothing of a magnet's slopes."}, "notes": ["The remaining notes are on the crystal's structure and ground state.", "In our tests on oxides, the gap in r²SCAN with a U missed measured ones by 0.5 eV on average, and was about as often too wide as too narrow.", "r²SCAN+U can choose the wrong magnetic order, or give one to a crystal that really has none."], "caution": "Some of these results are doubtful; see the notes after them.", "structure": {"cell": {"a": 8.12}, "sites": [["Ba", "8c", 0.25, 0.25, 0.25], ["Fe", "4a", 0, 0, 0], ["Nb", "4b", 0.5, 0.5, 0.5], ["O", "24e", 0.2535, 0, 0]], "relaxed_in": "r²SCAN+U (U = 2.5 eV on Fe)", "starting_structure": "a calculated one from the Alexandria database"}, "values": {"gap_slope_with_pressure_meV_per_GPa": null, "gap_slope_with_log_volume_eV": null, "least_direct_gap_slope_with_log_volume_eV": null, "log_moment_slope_with_log_volume": 0.04, "hydrostatic_bulk_modulus_GPa": 165}, "ground_state": {"method": "r²SCAN+U", "program": "dft", "energy_above_hull_meV_per_atom": 0, "band_gap_eV": 2.46, "magnetic_order": "antiferromagnetic"}, "notes_on_the_results": {"notes": ["With 2% less and more volume (steps of 0.02 in ln V), and the shape and atoms relaxed, in the same magnetic order, the pressure changes by +3.45 and −3.15 GPa, which is a bulk modulus of 165 GPa.", "The r²SCAN+U gap changes by +21 meV when squeezed and by −30 meV when stretched. Those make no single slope. The squeezed side alone gives a dE/d ln V of −1.06 eV and the stretched side −1.50, and neither counts as a result.", "The least direct gap changes by +23 meV when squeezed and by −43 meV when stretched. Those make no single slope. The squeezed side alone gives a dE/d ln V of −1.13 eV and the stretched side −2.15, and neither counts as a result.", "The integral of the spin density's size, which is 0.49 μB per atom, changes by −0.09% when squeezed and by +0.09% when stretched, so d ln m/d ln V is 0.04."]}, "run_times": {"this_property": ["r²SCAN+U relaxation in a fixed cell, 5 runs (20 atoms, 196 k-points, spin-polarised): from 15 s (1 step) to 29 s (3 steps) on 16 vCPUs (AMD EPYC), summing to 1.9 min.", "r²SCAN+U single point with band energies, 3 runs (20 atoms, 196 k-points, spin-polarised): from 15 s to 17 s (both of those: bands at 20 k-points) on 16 vCPUs (AMD EPYC), summing to 48 s.", "Together these used 43 vCPU-minutes."]}}